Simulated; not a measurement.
{"material": "amorphous Ti₁O₁.₄₅N₀.₃₆ on monolayer MoSe₂", "family": "amorphous insulators on monolayer channels", "design": {"channel": "MoSe2", "host": "Ti", "guest": null, "share": 0.3, "nitrogen": 0.2}, "what": "one periodic stack of amorphous Ti₁O₁.₄₅N₀.₃₆ and monolayer MoSe₂, with two interfaces", "formula": "Mo12Ti45H8N18O67Se24", "method": "A stack is periodic, with one perfect trigonal prismatic sheet of 12 formula units between the two faces of a film of the insulator. The film was melted and quenched alone by the learned potential PET-MAD, with every mass set to 25 u, and four hydrogens on each face, which extra anions balance (two H₂O in an oxide). Restraints kept it within 21 Å, the anions apart, and each hydrogen on an anion near its face. That potential, with D3's dispersion, laid the sheet on the film and set the stack's height. Then r²SCAN+rVV10 relaxed its atoms for up to about eight steps at Γ, and r²SCAN at one other k-point lined up the sheet and the film's middle by the potentials at their atoms. The insulator's edges are medians over 6 cells of the glass alone, which PET-MAD quenched and r²SCAN relaxed. They are from PBE0 with 1/ε∞ of exact exchange, in one snapshot of PET-MAD's zero-point and 300 K vibrations. The sheet is cut from the 2H crystal, as r²SCAN+rVV10 relaxes that. Its edges are the free sheet's in HSE06, each moved as spin–orbit coupling moves r²SCAN's. The code is our DFT code, but for the crystal, the spin–orbit shifts and the glass's ε∞, which are VASP's.", "check_against_measurements": {"summary": "This method failed its check, against 20 barriers for holes by photoemission on MoS₂ and WS₂ of one or more layers. A change of insulator was 1.31 eV off (root mean square), where 0.5 was allowed and predicting no change gives 1.28. The values were 1.0 eV off, and the worst, one each of TiO₂ and ZnO, 2.5 eV. Three changes of channel on silica were 0.95 eV off, against 0.57. Six conduction edges by internal photoemission were from 0.4 eV too low to 1.4 eV too high. These figures are from before hydrogen was tethered to the anions in the melt. The channel's gap, which the barrier for electrons subtracts, is unchecked, as are the density, the permittivity and the bonds.", "properties": {}}, "caveats": ["The barriers rest on the dipoles of the film's faces, which the potential and the assumed amount of hydrogen set, and the standard errors leave that out. The potential feels no long-range field, and nothing keeps a film unpolarised. So a stack's barriers are for the film's middle, between faces whose own can differ by 2 eV. An insulator that is grown on a sheet may meet it quite differently, and its screening of the sheet's gap isn't included.", "A stack has a gap if r²SCAN gives it over 0.3 eV at its one k-point. The others are averaged in, and the mean is unsound if they are the majority.", "By our own rule, a cell is partly crystallised if its cations' strongest Bragg peak is over half a perfect crystal's. Glassy ones have 0.15 to 0.4 of it, and some lie between.", "The hybrid's gaps of these glasses can miss those of real films by about 2 eV either way. Silica's is 9.9 eV against a measured 8.9 (Afanas'ev and Stesmans, 2000).", "The quick quench leaves defects in some films, such as molecules of water, or silicon with under four anions."], "this_stack": {"electron_barrier_ev": 0.014, "hole_barrier_ev": 1.625, "r2scan_gap_at_one_k_point_ev": 1.458}, "mean_of_all_stacks": {"electron_barrier_ev": -0.059, "hole_barrier_ev": 1.697, "percent_with_a_gap": 100.0}, "partly_crystallised": false, "strongest_bragg_peak_of_the_cations": 0.241, "closest_pair_across_without_hydrogen": {"atoms": "Se–Ti", "angstrom": 2.88}, "hydrogens_on_no_anion": 0, "oxygens_with_two_or_more_hydrogens": 0, "quench_ps": 14.1, "structure_from_learned_potential": {"lattice_angstrom": [[11.46, 0.0, 0.0], [-5.73, 9.924, 0.0], [0.0, 0.0, 23.092]], "sites_fractional": [["Mo", 0.1665, 0.6426, 0.0694], ["Se", 0.8369, 0.313, 0.998], ["Se", 0.8355, 0.3124, 0.1415], ["Mo", 0.3353, 0.9791, 0.0694], ["Se", 0.0016, 0.6457, 0.9979], ["Se", 0.0016, 0.6438, 0.1419], ["Mo", 0.1685, 0.1447, 0.0715], ["Se", 0.8372, 0.8123, 0.9997], ["Se", 0.8361, 0.8114, 0.143], ["Mo", 0.3347, 0.4789, 0.0705], ["Se", 0.0038, 0.1453, 0.9993], ["Se", 0.0033, 0.1472, 0.1432], ["Mo", 0.5019, 0.8107, 0.0701], ["Se", 0.1689, 0.478, 0.998], ["Se", 0.1684, 0.479, 0.142], ["Mo", 0.5019, 0.3121, 0.0702], ["Se", 0.1682, 0.9791, 0.9986], ["Se", 0.1701, 0.9782, 0.1428], ["Mo", 0.6686, 0.6453, 0.0708], ["Se", 0.3326, 0.3097, 0.0001], ["Se", 0.3358, 0.3128, 0.142], ["Mo", 0.8392, 0.9795, 0.0715], ["Se", 0.502, 0.6452, 0.9992], ["Se", 0.5018, 0.6459, 0.1424], ["Mo", 0.67, 0.1471, 0.0695], ["Se", 0.335, 0.811, 0.9984], ["Se", 0.3324, 0.8093, 0.139], ["Mo", 0.8357, 0.4789, 0.0698], ["Se", 0.5025, 0.1461, 0.9977], ["Se", 0.5029, 0.1449, 0.1406], ["Mo", 0.0032, 0.8117, 0.0709], ["Se", 0.6684, 0.4794, 0.9986], ["Se", 0.6687, 0.4782, 0.1418], ["Mo", 0.0032, 0.3127, 0.0703], ["Se", 0.6729, 0.9785, 0.0005], ["Se", 0.6692, 0.9797, 0.1415], ["Ti", 0.861, 0.3909, 0.4576], ["Ti", 0.4165, 0.8831, 0.4708], ["Ti", 0.9681, 0.2956, 0.8418], ["O", 0.275, 0.4426, 0.497], ["Ti", 0.3777, 0.9766, 0.7111], ["O", 0.4611, 0.7495, 0.4908], ["Ti", 0.3073, 0.468, 0.8337], ["O", 0.8134, 0.5025, 0.6142], ["O", 0.3718, 0.4003, 0.3194], ["N", 0.5592, 0.1047, 0.346], ["O", 0.9718, 0.2662, 0.6624], ["Ti", 0.5713, 0.5211, 0.6], ["Ti", 0.2852, 0.117, 0.4826], ["Ti", 0.7603, 0.0569, 0.5078], ["N", 0.0025, 0.6839, 0.7907], ["O", 0.9591, 0.9752, 0.6128], ["O", 0.8499, 0.0643, 0.4258], ["N", 0.3264, 0.649, 0.8458], ["O", 0.4217, 0.7037, 0.293], ["O", 0.8551, 0.7508, 0.4713], ["O", 0.5569, 0.3598, 0.7354], ["O", 0.1535, 0.5823, 0.7519], ["O", 0.5648, 0.9552, 0.5521], ["Ti", 0.6955, 0.4115, 0.6778], ["Ti", 0.0503, 0.7616, 0.4702], ["O", 0.9631, 0.5152, 0.3119], ["Ti", 0.3279, 0.535, 0.325], ["O", 0.8502, 0.4981, 0.723], ["N", 0.4262, 0.8028, 0.7277], ["N", 0.332, 0.7081, 0.6015], ["O", 0.1265, 0.5122, 0.5446], ["O", 0.8157, 0.3046, 0.789], ["O", 0.1327, 0.3045, 0.5707], ["O", 0.8431, 0.1237, 0.8727], ["O", 0.9782, 0.7926, 0.2858], ["Ti", 0.0758, 0.3185, 0.4909], ["O", 0.227, 0.4888, 0.6629], ["O", 0.2905, 0.3846, 0.7576], ["Ti", 0.8372, 0.2283, 0.7224], ["O", 0.3429, 0.5814, 0.3993], ["Ti", 0.425, 0.8676, 0.8228], ["O", 0.2601, 0.0828, 0.5796], ["Ti", 0.8473, 0.6196, 0.5582], ["Ti", 0.7796, 0.7648, 0.6644], ["O", 0.6451, 0.2117, 0.5519], ["O", 0.5676, 0.5698, 0.4357], ["Ti", 0.0014, 0.1314, 0.3705], ["Ti", 0.9823, 0.1491, 0.604], ["Ti", 0.6123, 0.6231, 0.8458], ["O", 0.4665, 0.5908, 0.5643], ["Ti", 0.5756, 0.3188, 0.5245], ["O", 0.5201, 0.6041, 0.7775], ["N", 0.6481, 0.5726, 0.6769], ["O", 0.622, 0.9147, 0.8024], ["O", 0.3211, 0.1684, 0.4036], ["O", 0.7974, 0.0985, 0.5911], ["Ti", 0.3097, 0.2231, 0.3255], ["O", 0.122, 0.1206, 0.3149], ["N", 0.0653, 0.7834, 0.388], ["O", 0.8084, 0.3008, 0.3856], ["Ti", 0.9925, 0.393, 0.3487], ["N", 0.9148, 0.5719, 0.4841], ["O", 0.2474, 0.8184, 0.8415], ["O", 0.774, 0.5747, 0.3698], ["Ti", 0.7191, 0.5598, 0.446], ["N", 0.456, 0.476, 0.8781], ["O", 0.0018, 0.2522, 0.7648], ["Ti", 0.0198, 0.6754, 0.7074], ["O", 0.5382, 0.3291, 0.6122], ["N", 0.0905, 0.969, 0.4922], ["N", 0.0051, 0.9282, 0.8215], ["Ti", 0.8555, 0.5058, 0.806], ["O", 0.7464, 0.8941, 0.5077], ["O", 0.9624, 0.9506, 0.3866], ["Ti", 0.1429, 0.3232, 0.7059], ["O", 0.2137, 0.8207, 0.6997], ["O", 0.4007, 0.2814, 0.5111], ["O", 0.4678, 0.9515, 0.2521], ["O", 0.485, 0.0175, 0.648], ["N", 0.9321, 0.7698, 0.6968], ["O", 0.3908, 0.0424, 0.4711], ["O", 0.1516, 0.4422, 0.3102], ["O", 0.985, 0.4876, 0.8565], ["O", 0.3971, 0.4106, 0.6485], ["Ti", 0.9061, 0.9348, 0.4667], ["O", 0.7544, 0.8187, 0.7414], ["Ti", 0.0828, 0.9414, 0.5747], ["O", 0.6751, 0.3663, 0.454], ["O", 0.6319, 0.0461, 0.4508], ["N", 0.4284, 0.2254, 0.2684], ["Ti", 0.4261, 0.5817, 0.4641], ["O", 0.667, 0.9484, 0.336], ["Ti", 0.392, 0.0379, 0.3815], ["O", 0.1573, 0.1985, 0.6632], ["Ti", 0.3342, 0.2151, 0.6383], ["O", 0.6832, 0.7918, 0.8824], ["O", 0.7212, 0.26, 0.6694], ["O", 0.338, 0.1188, 0.6948], ["Ti", 0.6186, 0.8707, 0.7242], ["O", 0.1131, 0.247, 0.4246], ["N", 0.0405, 0.7642, 0.5668], ["N", 0.6555, 0.5049, 0.5301], ["O", 0.2269, 0.7804, 0.4957], ["Ti", 0.1465, 0.6387, 0.8255], ["O", 0.6213, 0.8101, 0.6442], ["Ti", 0.0829, 0.9238, 0.3356], ["Ti", 0.4927, 0.88, 0.3189], ["O", 0.9151, 0.2006, 0.3294], ["Ti", 0.1575, 0.6743, 0.571], ["N", 0.3916, 0.8724, 0.3929], ["O", 0.2675, 0.002, 0.3222], ["O", 0.0854, 0.6139, 0.6439], ["O", 0.5207, 0.9337, 0.8915], ["O", 0.4467, 0.0185, 0.7823], ["Ti", 0.8856, 0.7701, 0.7817], ["Ti", 0.6881, 0.9543, 0.8751], ["N", 0.14, 0.3583, 0.8649], ["Ti", 0.4868, 0.4665, 0.7246], ["N", 0.7575, 0.596, 0.8246], ["Ti", 0.9363, 0.6503, 0.3362], ["O", 0.755, 0.7082, 0.5875], ["O", 0.8891, 0.2789, 0.5035], ["Ti", 0.2698, 0.6777, 0.6886], ["O", 0.0409, 0.4389, 0.4259], ["Ti", 0.2673, 0.4975, 0.5817], ["Ti", 0.6451, 0.1165, 0.6123], ["Ti", 0.5144, 0.784, 0.578], ["O", 0.7248, 0.0515, 0.7082], ["Ti", 0.722, 0.1048, 0.3801], ["O", 0.968, 0.1174, 0.518], ["H", 0.4962, 0.3108, 0.2481], ["H", 0.5802, 0.1754, 0.3147], ["H", 0.4085, 0.8827, 0.2251], ["H", 0.4277, 0.1421, 0.2534], ["H", 0.4444, 0.4117, 0.9106], ["H", 0.093, 0.9407, 0.8375], ["H", 0.3391, 0.6628, 0.8898], ["H", 0.0028, 0.0154, 0.8226]]}, "structure_after_r2scan": {"lattice_angstrom": [[11.46, 0.0, 0.0], [-5.73, 9.924, 0.0], [0.0, 0.0, 23.092]], "sites_fractional": [["Mo", 0.1807, 0.6298, 0.0712], ["Se", 0.8519, 0.3011, 0.9992], ["Se", 0.8504, 0.2994, 0.1433], ["Mo", 0.3505, 0.9667, 0.0707], ["Se", 0.0164, 0.6329, 0.999], ["Se", 0.0163, 0.6317, 0.1439], ["Mo", 0.1827, 0.1314, 0.072], ["Se", 0.8519, 0.7991, 0.9996], ["Se", 0.8509, 0.799, 0.1439], ["Mo", 0.3503, 0.467, 0.0715], ["Se", 0.0179, 0.1323, 0.9994], ["Se", 0.0172, 0.1324, 0.1442], ["Mo", 0.5175, 0.799, 0.0711], ["Se", 0.1833, 0.4651, 0.9993], ["Se", 0.183, 0.4652, 0.1438], ["Mo", 0.5173, 0.2995, 0.0712], ["Se", 0.183, 0.9655, 0.9992], ["Se", 0.1846, 0.9656, 0.144], ["Mo", 0.684, 0.6332, 0.0716], ["Se", 0.3487, 0.298, 0.0003], ["Se", 0.3499, 0.3002, 0.1429], ["Mo", 0.8525, 0.966, 0.0718], ["Se", 0.5171, 0.6331, 0.9999], ["Se", 0.5173, 0.6333, 0.1437], ["Mo", 0.6843, 0.1341, 0.0708], ["Se", 0.3483, 0.7973, 0.9996], ["Se", 0.348, 0.7963, 0.1408], ["Mo", 0.8506, 0.4665, 0.0714], ["Se", 0.5171, 0.1336, 0.9986], ["Se", 0.5178, 0.1332, 0.1425], ["Mo", 0.0176, 0.7989, 0.0719], ["Se", 0.684, 0.4668, 0.9992], ["Se", 0.6835, 0.466, 0.1435], ["Mo", 0.0172, 0.2985, 0.0715], ["Se", 0.6869, 0.967, 0.0007], ["Se", 0.6842, 0.9667, 0.1431], ["Ti", 0.8548, 0.3924, 0.457], ["Ti", 0.4109, 0.8844, 0.4688], ["Ti", 0.9521, 0.3051, 0.8374], ["O", 0.2711, 0.4468, 0.4964], ["Ti", 0.3706, 0.9733, 0.7137], ["O", 0.4578, 0.7534, 0.491], ["Ti", 0.3216, 0.479, 0.829], ["O", 0.8129, 0.5089, 0.6148], ["O", 0.3734, 0.4037, 0.3208], ["N", 0.5579, 0.1108, 0.3476], ["O", 0.9721, 0.2696, 0.6618], ["Ti", 0.5667, 0.5216, 0.5991], ["Ti", 0.2805, 0.1185, 0.482], ["Ti", 0.7568, 0.0611, 0.5072], ["N", 0.9992, 0.7046, 0.7858], ["O", 0.9552, 0.9786, 0.6086], ["O", 0.8451, 0.0658, 0.4251], ["N", 0.3631, 0.664, 0.8441], ["O", 0.4146, 0.7023, 0.2913], ["O", 0.8508, 0.7528, 0.4701], ["O", 0.5546, 0.3578, 0.7343], ["O", 0.1584, 0.5782, 0.7572], ["O", 0.5658, 0.9581, 0.554], ["Ti", 0.6938, 0.4118, 0.6781], ["Ti", 0.0457, 0.7624, 0.4694], ["O", 0.9633, 0.5174, 0.3117], ["Ti", 0.3243, 0.5351, 0.3244], ["O", 0.8451, 0.5087, 0.7238], ["N", 0.4183, 0.8089, 0.7277], ["N", 0.3265, 0.7094, 0.6026], ["O", 0.1215, 0.5145, 0.5458], ["O", 0.8192, 0.3067, 0.785], ["O", 0.128, 0.3087, 0.5697], ["O", 0.8433, 0.14, 0.8738], ["O", 0.9718, 0.7923, 0.2857], ["Ti", 0.0734, 0.323, 0.489], ["O", 0.2242, 0.4886, 0.6639], ["O", 0.2892, 0.3786, 0.7567], ["Ti", 0.837, 0.226, 0.7194], ["O", 0.3392, 0.5863, 0.3981], ["Ti", 0.4143, 0.8667, 0.8284], ["O", 0.2576, 0.0806, 0.5781], ["Ti", 0.8433, 0.622, 0.5582], ["Ti", 0.764, 0.764, 0.6636], ["O", 0.6418, 0.2115, 0.5519], ["O", 0.5636, 0.5736, 0.4368], ["Ti", 0.996, 0.1331, 0.3687], ["Ti", 0.9799, 0.1518, 0.6019], ["Ti", 0.6123, 0.64, 0.8438], ["O", 0.4611, 0.5927, 0.5653], ["Ti", 0.5721, 0.3169, 0.5242], ["O", 0.5113, 0.6008, 0.7751], ["N", 0.641, 0.5738, 0.6765], ["O", 0.6222, 0.9308, 0.8023], ["O", 0.3168, 0.1708, 0.4033], ["O", 0.7979, 0.1038, 0.5898], ["Ti", 0.3049, 0.2259, 0.3255], ["O", 0.1181, 0.1218, 0.3146], ["N", 0.0571, 0.7813, 0.387], ["O", 0.8057, 0.3026, 0.3852], ["Ti", 0.9888, 0.3939, 0.349], ["N", 0.9111, 0.5739, 0.4842], ["O", 0.2378, 0.786, 0.8526], ["O", 0.7691, 0.574, 0.3698], ["Ti", 0.7155, 0.5637, 0.4461], ["N", 0.4608, 0.4805, 0.876], ["O", 0.9958, 0.2446, 0.7653], ["Ti", 0.0085, 0.6877, 0.704], ["O", 0.5372, 0.3299, 0.6121], ["N", 0.0869, 0.9693, 0.4905], ["N", 0.9909, 0.9591, 0.8173], ["Ti", 0.8622, 0.5357, 0.806], ["O", 0.7462, 0.8986, 0.5076], ["O", 0.9557, 0.9519, 0.3853], ["Ti", 0.1383, 0.3196, 0.7068], ["O", 0.2066, 0.8214, 0.7008], ["O", 0.3967, 0.2813, 0.5114], ["O", 0.4501, 0.9507, 0.2556], ["O", 0.4826, 0.0253, 0.6498], ["N", 0.9264, 0.7868, 0.6935], ["O", 0.3871, 0.0438, 0.4694], ["O", 0.1477, 0.4353, 0.3117], ["O", 0.9659, 0.4877, 0.8567], ["O", 0.394, 0.4101, 0.6467], ["Ti", 0.902, 0.9381, 0.466], ["O", 0.7429, 0.8187, 0.7424], ["Ti", 0.0793, 0.9434, 0.5733], ["O", 0.6712, 0.367, 0.4536], ["O", 0.6251, 0.043, 0.4505], ["N", 0.4261, 0.2238, 0.2708], ["Ti", 0.421, 0.5855, 0.4635], ["O", 0.66, 0.949, 0.3355], ["Ti", 0.388, 0.0419, 0.3802], ["O", 0.1543, 0.1993, 0.6619], ["Ti", 0.3329, 0.214, 0.6372], ["O", 0.682, 0.8051, 0.8831], ["O", 0.7252, 0.2661, 0.6683], ["O", 0.3324, 0.119, 0.6944], ["Ti", 0.6076, 0.8735, 0.7261], ["O", 0.108, 0.2508, 0.4223], ["N", 0.0354, 0.7656, 0.5676], ["N", 0.6522, 0.504, 0.5299], ["O", 0.2202, 0.781, 0.4953], ["Ti", 0.1581, 0.6028, 0.8354], ["O", 0.6144, 0.8123, 0.645], ["Ti", 0.0755, 0.9235, 0.3353], ["Ti", 0.4838, 0.876, 0.3188], ["O", 0.9062, 0.1991, 0.3285], ["Ti", 0.1537, 0.6761, 0.5714], ["N", 0.3839, 0.8716, 0.3915], ["O", 0.2604, 0.0024, 0.3233], ["O", 0.0837, 0.6169, 0.6462], ["O", 0.5195, 0.9418, 0.8941], ["O", 0.4212, 0.0108, 0.7874], ["Ti", 0.8868, 0.7928, 0.7794], ["Ti", 0.6863, 0.9664, 0.876], ["N", 0.1435, 0.416, 0.8537], ["Ti", 0.4817, 0.4622, 0.7232], ["N", 0.7603, 0.621, 0.8244], ["Ti", 0.93, 0.6492, 0.3351], ["O", 0.7467, 0.7081, 0.5868], ["O", 0.8845, 0.2797, 0.5019], ["Ti", 0.257, 0.6744, 0.6916], ["O", 0.0378, 0.4436, 0.4258], ["Ti", 0.2629, 0.4991, 0.5832], ["Ti", 0.6408, 0.1155, 0.6134], ["Ti", 0.5081, 0.7854, 0.5786], ["O", 0.7169, 0.0515, 0.7029], ["Ti", 0.7177, 0.1048, 0.3791], ["O", 0.9679, 0.1224, 0.5158], ["H", 0.4965, 0.3092, 0.251], ["H", 0.578, 0.1775, 0.3146], ["H", 0.396, 0.8825, 0.227], ["H", 0.42, 0.1396, 0.2533], ["H", 0.4567, 0.4188, 0.9086], ["H", 0.0716, 0.9803, 0.8426], ["H", 0.3786, 0.6752, 0.8882], ["H", 0.9784, 0.0405, 0.8132]]}, "definitions": "The barrier for holes is the channel's valence edge less the insulator's, and that for electrons is the insulator's conduction edge less the channel's. By our own rule, the glass's valence edge passes over one filled level for every 20 anions, which in oxides usually puts it 0.2 to 0.7 eV under the highest, and with nitrogen can put it further. Its conduction edge passes over up to as many empty levels that are spread over fewer than ten atoms.", "run_times": ["r²SCAN and HSE06 on the channel in our DFT code, 2 runs (3 to 12 atoms): 10 to 58 s each on 16 vCPUs (AMD EPYC).", "melt, quench and vibrations of the glass with PET-MAD, 6 runs (107 atoms): 2,569 to 3,257 s each on 4 vCPUs (AMD EPYC).", "r²SCAN relaxation of the glass in our DFT code, 6 runs (107 atoms): 249 to 757 s each on 16 vCPUs (AMD EPYC).", "levels of the glass in our DFT code, once with HSE06 and twice with dielectric-dependent PBE0, 6 runs (107 atoms): 299 to 1,063 s each on 16 vCPUs (AMD EPYC, Intel Xeon).", "melt and quench of the film with PET-MAD, 16 runs (138 atoms): 1,024 to 2,272 s each on 4 vCPUs (AMD EPYC, Intel Xeon).", "relaxation of the sheet on the film with PET-MAD and D3, 16 runs (174 atoms): 271 to 830 s each on 4 vCPUs (AMD EPYC, Intel Xeon).", "r²SCAN+rVV10 relaxation of the stack in our DFT code, 16 runs (174 atoms): 95 to 164 s each on 16 vCPUs (AMD EPYC, Intel Xeon)."]}